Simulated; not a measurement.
{"formula": "ScZn11Al", "space_group": "C2/m", "property": "orbital make-up of the electronic states", "method": {"name": "r²SCAN, with Löwdin's projections of the states", "program": "our DFT code", "known_error": "In our tests on 61 crystals, our DFT code and VASP agreed within 0.05 eV on a centre and 1 point on a share nine times in ten, but another choice of orbitals often changes a share by 10 to 60% of itself, and typically moves a centre by 0.1 eV, or by 0.3 for an early metal's d and 0.7 for a metal's p."}, "notes": ["Our DFT code projects the states on free atoms' orbitals, made orthogonal by Löwdin's method, and our own script averages over energy, so counts and shares are approximate.", "A shell's centre is the mean energy of the middle 80% of its filled states, over all its element's atoms, and its marks are the means around their 10% and 90% points. Its count includes its share of the bonds, so a formally empty shell has one too.", "In our tests against measurement (in arXiv:1505.05245 and arXiv:2007.11150), r²SCAN put the d states of Zn and Cd 1.6 to 3.2 eV too high.", "Energies are from the Fermi level, and states are counted down to −17 eV. A shell may have gaps between its marks, so its centre is a mean and needn't be a level. Weight in a distant band can pull a mark far out, and the centre too.", "Densities of states are of both spins, and are converged to about 5%, except beside narrow peaks and in dips. Those at the Fermi level are averaged over about 0.1 eV, so beside a steep edge they take in its tail.", "The d shell of Sc is wide enough to take in part of the neighbours' states, so its weight in the filled states and at the Fermi level can be too high."], "caution": "Some of these results are doubtful; see the notes after them.", "structure": {"cell": {"a": 5.175, "b": 12.223, "c": 6.626, "beta": 112.64}, "sites": [["Sc", "2a", 0, 0, 0], ["Zn", "2d", 0, 0.5, 0.5], ["Zn", "4e", 0.25, 0.25, 0], ["Zn", "8j", 0.1043, 0.3919, 0.2133], ["Zn", "8j", 0.1762, 0.1767, 0.3507], ["Al", "2c", 0, 0, 0.5]], "relaxed_in": "r²SCAN", "starting_structure": "a calculated one from the Alexandria database"}, "values": {"filled_shells": {"Sc 3d": {"electrons_per_atom": 2.4, "centre_eV": -1.72, "lower_mark_eV": -5.7, "upper_mark_eV": -0.4}, "Zn 3d": {"electrons_per_atom": 10.0, "centre_eV": -8.03, "lower_mark_eV": -8.8, "upper_mark_eV": -7.4}, "Al 3p": {"electrons_per_atom": 3.6, "centre_eV": -4.4, "lower_mark_eV": -8.7, "upper_mark_eV": -1.2}}, "states_at_the_fermi_level_per_eV_per_atom": 0.23, "mean_states_per_eV_per_atom_in_ranges_from_the_fermi_level": {"−1.5 to 0 eV": 0.28, "−0.3 to 0 eV": 0.21, "0 to 0.3 eV": 0.24, "0 to 1.5 eV": 0.29}, "shares_at_the_fermi_level_percent": {"Sc 3d": 25, "Al 3p": 8, "Zn 3d": 2, "the rest": 64}, "states_at_the_fermi_level_per_eV_per_atom_of_its_element": {"Sc 3d": 0.75, "Zn 3d": 0.006, "Al 3p": 0.24}}, "ground_state": {"method": "r²SCAN", "program": "our DFT code", "energy_above_hull_meV_per_atom": 11, "magnetic_order": "none"}, "notes_on_the_results": {"notes": ["Within 1.5 eV of the Fermi level the density of states, per eV and atom and averaged over about 0.1 eV, is highest (0.53) at the upper end of that range. Within 1.5 eV of the Fermi level it is lowest (0.19) at −0.30 eV.", "The rest of the states lies in shells that aren't named, such as most elements' outer s, or in no orbital, as between the atoms. At the Fermi level it is so large that the named shells are a poor description. Most metals' empty p shells aren't projected on, so their neighbours' counts and shares take in part of that weight."]}, "run_times": {"this_property": ["Our DFT code, r²SCAN single point with density of states (13 atoms, 384 k-points, 2,475-point k-mesh for the density of states): 63 s on 16 vCPUs (AMD EPYC)."]}}